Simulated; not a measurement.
{"formula": "IrSbSe", "space_group": "P2_13", "property": "point defect", "of": {"defect": "As on Se's site"}, "method": {"name": "HSE06 supercell at one k-point, with the atoms held where r²SCAN left them after a search in PBEsol, and corrected for its size", "program": "VASP 6.6.1, with our DFT code for the band gap and the permittivities, our DFT code for the step to the valence-band top, and pydefect 0.10.1 for the correction", "known_error": "Only two deep acceptors' levels were checked, which were 0.06 and 0.13 eV deeper than measured. Any check of this hybrid's levels against measurement, here or in the notes, used r²SCAN's step from the supercell's highest filled level to the valence-band top. None was repeated with the hybrid's own step, which is used here. That step is calculated in our DFT code, and is taken to be the same in VASP."}, "notes": ["Charges from +1 to −1 were calculated, in a supercell of 48 atoms whose images lie 10.8 Å apart. There, at one mean-value k-point, away from Γ, VASP relaxed six defect structures with PBEsol, and then, with r²SCAN, the best at each charge that the defect held. A relaxation stops, often at its first step in the second functional, once it is predicted to gain under 4 meV more in the first or 8 meV in the second, and that gain is counted. One that runs out of steps may have up to 50 meV left. The size correction (after Kumagai and Oba) uses a static permittivity of 20.", "Only the nearest neighbours are listed, so longer bonds may be left out.", "The remaining notes are on the crystal's structure and ground state.", "The gap in r²SCAN is typically 20 to 30% too narrow, by our tests."], "caution": "Some of these results are doubtful; see the notes after them.", "structure": {"cell": {"a": 6.229}, "sites": [["Ir", "4a", 0.254, 0.254, 0.254], ["Sb", "4a", 0.626, 0.626, 0.626], ["Se", "4a", 0.8703, 0.8703, 0.8703]], "relaxed_in": "r²SCAN", "starting_structure": "a calculated one from the Materials Project"}, "values": {"host_band_gap_eV": 1.91, "stable_charges": [0, -1], "transition_levels": [{"charges": "0/-1", "above_valence_band_eV": null, "below_conduction_band_eV": null}]}, "ground_state": {"method": "r²SCAN", "program": "our DFT code", "energy_above_hull_meV_per_atom": 0, "magnetic_order": "none"}, "notes_on_the_results": {"notes": ["VASP then ran HSE06 on two of the defect's structures and on the perfect cell, with the atoms held. Those are the states that were stable in r²SCAN or might become so, and the hybrid hasn't tested any other charge. The valence-band top is the perfect cell's highest level, moved by HSE06's own step from its k-point to the true top, and the gap of 1.9 eV is HSE06's by our DFT code. These values leave out spin–orbit coupling, which narrows the ground state's gap by 0.07 eV. The step from the perfect cell's highest filled level to the valence-band top is 0.33 eV, by two HSE06 runs in our DFT code on r²SCAN's structures: the perfect supercell at its one k-point, and the crystal's own cell on a k-mesh. Having only one k-point shifts that level, usually downwards through the exact exchange, and counting the step from it cancels that error.", "A carrier is widely spread in the hybrid. In so small a cell its exchange with itself and the size correction then make its level too deep, so that isn't settled. In our tests such acceptors came out 0.15 to 0.35 eV deeper than measured.", "As the Fermi level rises through the gap, the defect's charge goes from 0 to −1. (0/−1) isn't settled, and came out 0.18 eV above the valence-band top and 1.73 eV below the conduction-band bottom. No positive state was found to be stable in the gap.", "Counting from the valence-band top, the study from r²SCAN's energies, in the same gap, has (0/−1) shallow, about 0.014 eV from the valence-band top by a hydrogen-like model.", "At a charge of −1, it has 3 Ir at 2.55 Å and 1 Sb at 2.61 Å, where Se had 3 Ir at 2.57 Å and 1 Sb at 2.64 Å. At a charge of 0, with one unpaired electron and 36% of the atoms' spin on one As, one Sb and two Ir, it has 3 Ir at 2.51 to 2.59 Å and 1 Sb at 2.63 Å, where Se had 3 Ir at 2.57 Å and 1 Sb at 2.64 Å.", "At a charge of 0 a carrier has a wide orbital, which in so small a cell gains up to 0.14 eV too much by exchange with itself, so it may be bound that much less.", "Another form of this crystal is 2 meV per atom lower, so this one may be unstable to a distortion that this supercell can't hold."]}, "run_times": {"this_property": ["Our DFT code, r²SCAN single point (12 atoms, 54 k-points): 10 s on 4 vCPUs (AMD EPYC).", "Our DFT code, HSE06 single point with band energies (12 atoms, 54 k-points, bands at 4 k-points): 95 s on 16 vCPUs (AMD EPYC).", "Our DFT code, r²SCAN single point with band energies (12 atoms, 5×5×5 k-mesh, bands at 4 k-points): 13 s on 4 vCPUs (AMD EPYC).", "Our DFT code, r²SCAN DFPT Γ-point phonons, permittivity and Born charges with their ground state (12 atoms, 54 k-points, further k-points of its own for the field's response): 41 s on 16 vCPUs (AMD EPYC).", "pydefect, finite-size charge corrections, 6 runs: 2 to 3 s each on 4 vCPUs, summing to 15 s.", "Our DFT code, HSE06 single point of the perfect supercell for the step to the valence-band top (48 atoms, 1 k-point): 28 s on 16 vCPUs (Intel Xeon).", "Our DFT code, HSE06 single point with band edges for the step to the valence-band top (12 atoms, 64 k-points): 69 s on 16 vCPUs (Intel Xeon).", "Its runs, timed or not, include those on the perfect crystal, and the semilocal search for the defect's structures."]}}